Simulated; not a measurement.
{"formula": "BaRh4Ge6", "space_group": "I-42m", "property": "optical response and colour of a metal", "method": {"name": "r²SCAN", "program": "dft", "known_error": "In our tests on 21 metals, its reflectance near 633 nm missed the measured one by 4 percentage points in the median, but by 19 to 28 in copper, TiN and AuAl₂, and in an earlier test by 38 in VN."}, "notes": ["The spectrum is that of independent particles, without local fields or spin–orbit coupling. The free electrons' damping isn't calculated, but taken as 0.1 eV. The transitions between bands are smeared by 0.1 eV, and their lifetimes, which would smooth peaks and dips, are left out.", "A reflectance is a flat surface's at normal incidence, and the colour is that of its mirror reflection in daylight. They and ε are means over polarisations. The film is free-standing and has that mean ε, and the sunlight is AM1.5G. The sphere is far smaller than the wavelength, and a value for a range is a mean over photon energy.", "The lowest plasmon is taken as the first energy at which ε₁ rises through zero with an ε₂ under 2, or under 5 if that zero is sharp. The strongest peak of energy loss can lie far higher. Over 8 eV ε₁ often grazes zero, so the plasmon can be many eV wide, and another zero could have counted. Its energy hasn't been tested against measurement."], "values": {"unscreened_plasma_energy_of_free_electrons_eV": 2.65, "least_unscreened_plasma_energy_over_polarisations_eV": 1.13, "polarisation_of_plasmon_and_onset": "across c", "lowest_plasmon_eV": 16.64, "interband_onset_eV": null, "reflectance_percent": {"450 nm": 52, "550 nm": 53, "633 nm": 50, "650 nm": 49}, "permittivity_at_633_nm": {"ε1": 14, "ε2": 20}, "interband_ε2": {"0.5 eV": 26, "0.75 eV": 15, "1 eV": 15, "1.25 eV": 13, "1.5 eV": 20, "2 eV": 21, "3 eV": 18, "5 eV": 9.1}, "colour_CIELAB": {"L*": 77, "a*": -2, "b*": 1, "C*": 2}, "sunlight_absorbed_by_an_opaque_piece_percent": 50, "daylight_through_a_10_nm_film_percent": 18, "width_of_hyperbolic_range_eV": 0.0, "absorption_of_a_small_sphere_in_water_um2_per_um3": {"400 to 700 nm": 10, "700 to 1350 nm": 3.4}, "mean_interband_ε2_from_800_to_2500_nm": 16}, "structure": {"cell": {"a": 6.717, "c": 8.968}, "sites": [["Ba", "2a", 0, 0, 0], ["Rh", "8i", 0.1711, 0.1711, 0.4074], ["Ge", "4c", 0, 0.5, 0], ["Ge", "8i", 0.1791, 0.1791, 0.6901]], "relaxed_in": "r²SCAN", "starting_structure": "a calculated one from the Open Quantum Materials Database"}, "ground_state": {"method": "r²SCAN", "program": "dft", "energy_above_hull_meV_per_atom": 76, "magnetic_order": "none"}, "notes_on_the_results": {"notes": ["The free electrons' plasma energy is 2.65 eV (3.1 across c and 1.1 along c). The plasmon is given for light polarised across c, where the crystal conducts best. That polarisation's ε₁ first rises through zero at 0.73 eV, but with an ε₂ of 20 that is too damped to count as a plasmon. The lowest zero that is sharp, or has little loss, is the plasmon at 16.64 eV.", "Up to 8 eV, the mean ε₂ of the transitions between bands has a local peak of 24 at 2.2 eV. For light polarised across c, the ε₂ of the transitions between bands is already over 1 at 0.3 eV, the lowest energy that is looked at, so no onset is given. A clear window, in which it stays under 1 just above the plasmon, is looked for only where the plasmon lies under 5 eV.", "The absorption of a small sphere of it in water has no strong, clear peak between 0.5 and 5 eV, but rises to 56 μm² per μm³ by 5 eV. The sphere's plasmon needs ε₁ near −3.5 and a small ε₂.", "From 3.51 eV to 4.21 eV, ε₁ is negative for one polarisation and positive for another, and that is the widest of several such stretches. But to count as hyperbolic it has to be larger in size than ε₂ in both, and no such range is 0.05 eV wide. Within that stretch it comes nearest at 3.62 eV, where ε is −2.2 + 16i across c and 2.2 + 15i along c."]}, "run_times": {"this_property": ["r²SCAN single point with independent-particle optics (11 atoms, 7×7×7 k-mesh, 168 bands, k·p interpolation between the k-points): 2.5 min on 4 vCPUs (Intel Xeon)."]}}